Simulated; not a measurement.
{"formula": "KAg2SbS4", "space_group": "I-42m", "property": "vacancy", "of": {"defect": "S vacancy", "charge": 0}, "method": {"name": "r²SCAN+rVV10 supercell, relaxed in a fixed cell", "program": "dft", "known_error": "In 25 pure metals the vacancy's energy was 0.3 eV from the measured one on average and up to 1.1 eV off, and five vacancies other than O's in compounds with a gap were 0.2 to 1.1 eV too low; no alloy or metallic compound was checked, and of magnetic compounds only two oxides, whose O vacancies were 0.3 and 0.9 eV too high."}, "notes": ["Only the neutral defect was calculated, though in a crystal with a gap a charged one may cost less.", "The values leave out spin–orbit coupling.", "The remaining notes are on the crystal's structure and ground state.", "r²SCAN+rVV10 puts Cu's and Ag's filled d levels too high, so such a compound's gap is typically 0.6 to 1.1 eV too narrow, and can close."], "values": {"formation_energy_with_its_atom_put_in_its_element_eV": null, "element_as": null, "change_of_net_moment_muB": null}, "structure": {"cell": {"a": 6.865, "c": 8.349}, "sites": [["K", "2a", 0, 0, 0], ["Ag", "4d", 0, 0.5, 0.25], ["Sb", "2b", 0, 0, 0.5], ["S", "8i", 0.1996, 0.1996, 0.3409]], "relaxed_in": "r²SCAN+rVV10", "starting_structure": "a measured one from the Crystallography Open Database"}, "ground_state": {"method": "r²SCAN+rVV10", "program": "dft", "energy_above_hull_meV_per_atom": 8, "magnetic_order": "none"}, "notes_on_the_results": {"notes": ["Its energy isn't settled. Of the 42 atoms over 5.1 Å away, it moves 2 by more than the 0.5 Å that is allowed. The largest such move is Ag's 0.55 Å, so the supercell may be too small for it, or the crystal unstable. In a supercell of 64 atoms that repeats every 12.8 Å, the calculation gave 0.50 eV for the vacancy, against orthorhombic S₈ (space group Fddd). A lone vacancy's energy in this crystal may be very different, so nothing here counts as a value. A learned potential (PET-OMat) gave DFT its first guess."]}, "run_times": {"this_property": ["The learned potential PET-OMat, relaxations of a supercell with a vacancy (63 atoms, 1 defect position): 58 s on 16 vCPUs (AMD EPYC).", "r²SCAN+rVV10 relaxation in a fixed cell, 3 runs (2×2×2 k-mesh): from 32 s (63 atoms, 7 steps) to 57 s (63 atoms, 11 steps) on 16 vCPUs (AMD EPYC), summing to 2.1 min.", "r²SCAN+rVV10 single point, 6 runs (63 atoms): from 18 s (2×2×2 k-mesh) to 44 s (3×3×3 k-mesh) on 16 vCPUs (AMD EPYC), summing to 3.7 min.", "r²SCAN+rVV10 single point (8 atoms, 4×4×4 k-mesh): 5 s on 4 vCPUs (AMD EPYC 9R45).", "Together these used 1.8 vCPU-hours.", "Its runs, timed or not, include those on the perfect crystal, but not any shared ones behind its element's energy."]}}